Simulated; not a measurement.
{"material": "amorphous In₄₁Sn₃₂Zn₂₇ oxide", "nominal_atomic_percent": {"In": 16.24, "O": 60.4, "Sn": 12.67, "Zn": 10.69}, "how_its_cells_were_made": "The learned potential PET-MAD-S 1.6 cooled 6 melts of about 98 atoms (starting temperature 3500 to 3800 K) at 77 to 85 K/ps, with its pressure corrected to DFT's, to 45% of their starting temperature, and then to 300 K in a few ps. VASP, in r²SCAN+rVV10 without spin, then relaxed each glass's atoms and volume at 0 K. Springs kept the hot anions from pairing. So fast a quench leaves more disorder than a real glass has, and the composition may really crystallise or unmix.", "cell": "Number 2 of 6. One cell's values scatter about the glass's.", "atoms_in_the_cell": {"In": 16, "O": 58, "Sn": 12, "Zn": 10}, "structure": {"method": "A learned potential's quench, last relaxed in r²SCAN+rVV10 by our DFT code.", "cubic_cell_side_angstrom": 10.776, "positions_angstrom": {"In": [[7.45, 9.46, 7.85], [6.65, 3.06, 3.46], [3.74, 2.63, 1.08], [0.97, 6.39, 5.65], [8.35, 3.9, 0.58], [9.14, 5.9, 3.22], [2.54, 2.0, 8.86], [2.64, 4.29, 3.86], [7.71, 6.25, 9.09], [0.92, 8.17, 3.03], [4.97, 5.12, 5.62], [5.56, 9.17, 4.42], [3.29, 10.27, 1.41], [2.28, 9.54, 6.22], [9.52, 9.9, 5.51], [4.21, 1.48, 5.98]], "O": [[2.18, 7.27, 1.37], [0.26, 1.73, 1.95], [5.01, 3.0, 4.81], [3.95, 6.56, 9.15], [9.29, 9.67, 1.25], [1.12, 6.08, 7.66], [6.74, 9.71, 2.76], [3.12, 0.97, 10.55], [2.87, 8.59, 7.99], [9.55, 3.49, 9.71], [7.46, 7.2, 3.51], [1.25, 5.93, 10.26], [4.51, 10.2, 5.85], [1.47, 10.0, 2.38], [2.61, 2.67, 6.78], [2.81, 5.21, 5.73], [4.35, 8.78, 2.67], [2.51, 4.18, 1.75], [9.88, 8.47, 4.06], [5.7, 2.6, 1.73], [5.56, 9.49, 8.51], [2.27, 0.58, 5.18], [10.52, 0.77, 4.76], [10.01, 0.74, 9.73], [4.49, 5.46, 3.53], [4.83, 4.49, 7.59], [7.53, 4.7, 2.35], [8.39, 2.01, 1.58], [7.41, 7.81, 0.12], [5.16, 6.69, 1.12], [1.16, 2.87, 4.31], [6.74, 4.65, 9.97], [5.04, 7.41, 5.76], [6.74, 7.31, 7.69], [8.48, 2.94, 4.45], [1.23, 5.92, 3.44], [1.98, 8.05, 4.85], [7.45, 2.96, 7.38], [9.06, 8.74, 8.96], [1.28, 0.56, 7.78], [10.26, 7.1, 1.75], [7.12, 1.8, 9.69], [9.06, 5.37, 7.69], [3.26, 1.26, 2.61], [9.89, 5.43, 5.09], [4.65, 1.52, 8.14], [1.5, 3.73, 8.92], [3.79, 8.94, 10.65], [4.28, 3.56, 10.06], [7.53, 9.12, 5.73], [0.67, 8.78, 10.03], [8.9, 0.2, 7.4], [5.58, 10.57, 0.52], [9.44, 6.13, 10.21], [10.1, 4.43, 1.88], [10.11, 2.85, 7.01], [0.2, 9.09, 6.79], [7.06, 5.21, 5.42]], "Sn": [[0.99, 5.51, 1.43], [1.39, 0.98, 3.36], [9.5, 8.09, 0.09], [5.83, 3.13, 8.72], [2.38, 7.65, 9.97], [8.64, 4.14, 6.12], [5.85, 8.67, 1.09], [0.87, 1.89, 6.13], [4.73, 7.84, 7.74], [10.72, 5.01, 8.89], [10.65, 10.0, 8.55], [8.86, 1.96, 8.55]], "Zn": [[3.67, 6.93, 2.53], [8.45, 8.94, 2.88], [9.83, 0.71, 0.9], [9.82, 2.74, 3.05], [4.64, 10.77, 9.55], [2.76, 4.7, 7.69], [4.88, 5.39, 10.46], [6.8, 1.19, 0.87], [7.26, 7.13, 5.6], [6.18, 6.0, 2.63]]}}, "density": {"method": "The volume that VASP's r²SCAN+rVV10 gave after the learned potential's quench.", "known_error": "It was 4% from the measured density (root mean square) in 45 oxide glasses and dense films.", "g_per_cm3": 6.43}, "thermal_conductivity": {"method": "Calculated by the harmonic theory of Allen and Feldman, in r²SCAN+rVV10 without spin, by our plane-wave PAW DFT code. That relaxed the cell's atoms again at its volume, to 0.003 eV/Å, and found its force constants by perturbation theory, at 500 eV and Γ. They were interpolated to 4×4×4 wavevectors, with the long-ranged forces of the Born charges. A mode's diffusivity sums its couplings to the others by the heat flux, and we gave that sum's delta function a Gaussian's standard deviation of 1.1 meV, which is four spacings of the lower half of the modes. The modes have Bose–Einstein statistics, and the structure is frozen at every temperature. Anharmonicity, the long free paths of sound waves, any electrons' heat and a film's interfaces are left out.", "known_error": "It usually reads low, and it failed its check on films. For about 55 bulk oxide glasses at room temperature, it gave a median 0.8 of the measured value, and 0.65 to 1.1 for eight in ten. About a quarter of those were measured as diffusivities, which we multiplied by our own heat capacities. For 19 oxide and nitride films the median was 0.8 too, but that range was 0.5 to 1.6, and it predicted the changes between one laboratory's films no better than assuming none. In–Zn and In–Ga–Zn oxides read 0.45 to 0.75, and no oxide of Hf or Zr could be checked. Other temperatures are nearly unchecked, and the cold values can be much lower still, as Si₃N₄'s was at 100 K.", "at_300_k_w_per_m_k": 0.766, "along_x_y_and_z_at_300_k_w_per_m_k": [0.797, 0.721, 0.78], "by_temperature_w_per_m_k": {"100 K": 0.424, "150 K": 0.56, "200 K": 0.654, "250 K": 0.72, "300 K": 0.766, "400 K": 0.821, "500 K": 0.851, "600 K": 0.869}}, "dielectric_response": {"method": "Perturbation theory in r²SCAN+rVV10 by our DFT code, on a shifted 2×2×2 mesh, with the ions' part from the harmonic modes at Γ. One soft mode can dominate that part in a cell.", "known_error": "These weren't themselves checked against measurements. In 356 oxide cells both constants were a median 2% above those of a method in VASP, whose static constant erred by about 25% against measured oxides. That one was 1.6 to 1.8 times too high for five of nine films with much La or Zr, and only 0.4 to 0.6 of the four highest measured constants, those of Nb₂O₅, SrTa₂O₆, LaLuO₃ and a bismuth borate.", "electronic_dielectric_constant": 4.38, "static_dielectric_constant": 14.3, "mean_born_charges_e": {"In": 3.24, "O": -2.1, "Sn": 4.05, "Zn": 2.15}}, "run_times": ["r²SCAN+rVV10 relaxation, perturbation theory with a field and Allen–Feldman sums in our DFT code (96 atoms): 612 s on 16 vCPUs (AMD EPYC)."]}